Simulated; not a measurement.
{"formula": "BiFe2GaO6", "space_group": "C2/c", "property": "band gap", "method": {"name": "HSE06, without phonons or spin–orbit coupling, but for the values that name the coupling", "program": "dft", "known_error": "In our tests on 44 magnetic insulators of 3d metals, HSE06 missed the measured gap, mostly an edge of absorption, by 0.7 eV on average, and was usually too wide."}, "notes": ["Excitations within a partly filled d shell can absorb light far below this gap.", "That is with the moments along c, and is only an estimate, since a magnet's band edges may be other states in the two methods.", "Coordinates of k are in the reciprocal axes of the conventional cell.", "The remaining notes are on the crystal's structure and ground state.", "r²SCAN+U can choose the wrong magnetic order, or give one to a crystal that really has none."], "structure": {"cell": {"a": 9.074, "b": 10.951, "c": 6.173, "beta": 116.18}, "sites": [["Bi", "4e", 0, 0.1012, 0.25], ["Fe", "8f", 0.1311, 0.4211, 0.1665], ["Ga", "4e", 0, 0.804, 0.25], ["O", "8f", 0.1005, 0.2566, 0.0542], ["O", "8f", 0.1236, 0.4449, 0.4671], ["O", "8f", 0.1234, 0.0743, 0.6819]], "relaxed_in": "r²SCAN+U (U = 2.5 eV on Fe)", "starting_structure": "a calculated one from the Alexandria database"}, "values": {"band_gap_eV": 3.44, "gap_type": "indirect", "least_direct_gap_eV": 3.52, "least_direct_gap_at": "zone-boundary point k = (0.5, 0.5, 0)", "band_gap_with_spin_orbit_eV": 3.13, "sizes_of_the_largest_moments_within_atomic_spheres_μB": {"Fe": 3.87, "O": 0.12}}, "ground_state": {"method": "r²SCAN+U", "program": "dft", "energy_above_hull_meV_per_atom": 119, "band_gap_eV": 2.51, "band_gap_with_spin_orbit_eV": 2.2, "magnetic_order": "antiferromagnetic"}, "notes_on_the_results": {"notes": ["The gap with spin–orbit coupling is HSE06's, less the 0.31 eV that the coupling takes from the gap in r²SCAN+U on this structure."]}, "run_times": {"this_property": ["HSE06 single point with band energies (20 atoms, 24 k-points, bands at 2 k-points, spin-polarised): 26 s on 16 vCPUs (AMD EPYC)."]}}